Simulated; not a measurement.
{"formula": "La8RuPd2C", "space_group": "P2/m", "property": "plasma frequency and Fermi velocity", "method": {"name": "r²SCAN", "program": "The DFT code and BoltzTraP2 26.3.1", "known_error": "In our tests on 28 metals, its plasma frequencies missed the measured ones by 13% in the median and were mostly too high, most of all in the magnets Fe and FeSn, at 1.7 and 2.6 times the measured."}, "notes": ["BoltzTraP2 interpolated the bands from 1146 irreducible k-points. The sums over the Fermi surface are at 300 K, without spin–orbit coupling. The plasma frequency is Drude's, unscreened. All electrons are taken to have one mean free path λ, which isn't calculated. Correlations that make electrons heavier are left out."], "values": {"plasma_frequency_eV": 1.92, "rms_fermi_velocity_1e5_m_per_s": 2.23, "resistivity_times_mean_free_path_1e-16_ohm_m2": 32.7, "lowest_plasma_frequency_eV": 1.45, "highest_plasma_frequency_eV": 2.27, "resistivity_times_mean_free_path_along_best_axis_1e-16_ohm_m2": 24.8, "resistivity_times_mean_free_path_along_worst_axis_1e-16_ohm_m2": 49.9}, "structure": {"cell": {"a": 6.789, "b": 8.294, "c": 6.823, "beta": 91.46}, "sites": [["La", "2m", 0.2616, 0, 0.3321], ["La", "2n", 0.2508, 0.5, 0.3008], ["La", "4o", 0.2083, 0.2654, 0.8416], ["Ru", "1a", 0, 0, 0], ["Pd", "2l", 0.5, 0.2582, 0.5], ["C", "1b", 0, 0.5, 0]], "relaxed_in": "r²SCAN", "starting_structure": "a calculated one from the Alexandria database"}, "ground_state": {"method": "r²SCAN", "program": "dft", "energy_above_hull_meV_per_atom": 93, "magnetic_order": "none"}, "notes_on_the_results": {"notes": ["The plasma frequency is 2.27 eV at 9° from [10−1], 1.96 at 9° from [101] and 1.45 along b, with a root mean square of 1.92. On their own k-mesh, these sums have 0.91 states per eV and atom at the Fermi level.", "The resistivity times λ is 24.8 × 10⁻¹⁶ Ω m² at 5° from [10−1], 31.9 at 5° from [101] and 49.9 along b, with a harmonic mean of 32.7."]}, "run_times": {"this_property": ["r²SCAN single point with band energies, 7 runs (12 atoms, 120 k-points): from 11 s (bands at 65 k-points) to 2.5 min (bands at 1,146 k-points) on 16 vCPUs, summing to 4.9 min.", "BoltzTraP2, band interpolation and Boltzmann transport, 4 runs (12 atoms, 8 bands): from 4 s (65 irreducible k-points) to 9 s (1,146 irreducible k-points) on 4 vCPUs (AMD EPYC), summing to 21 s.", "Together these used 80 vCPU-minutes."]}}